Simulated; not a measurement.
{"formula": "Mg2NbPt3Bi3", "space_group": "Cc", "property": "orbital make-up of the electronic states", "method": {"name": "r²SCAN, with Löwdin's projections of the states", "program": "our DFT code", "known_error": "In our tests on 61 crystals, our DFT code and VASP agreed within 0.05 eV on a centre and 1 point on a share nine times in ten, but another choice of orbitals often changes a share by 10 to 60% of itself, and typically moves a centre by 0.1 eV, or by 0.3 for an early metal's d and 0.7 for a metal's p."}, "notes": ["Our DFT code projects the states on free atoms' orbitals, made orthogonal by Löwdin's method, and our own script averages over energy, so counts and shares are approximate.", "A shell's centre is the mean energy of the middle 80% of its filled states, over all its element's atoms, and its marks are the means around their 10% and 90% points. Its count includes its share of the bonds, so a formally empty shell has one too.", "Energies are from the Fermi level, and states are counted down to −12 eV, or −17 for Nb 4d, Bi 6s and Bi 6p. A shell may have gaps between its marks, so its centre is a mean and needn't be a level. Weight in a distant band can pull a mark far out, and the centre too.", "Densities of states are of both spins, and are converged to about 5%, except beside narrow peaks and in dips. Those at the Fermi level are averaged over about 0.1 eV, so beside a steep edge they take in its tail.", "The rest of the states lies in shells that aren't named, such as most elements' outer s, or in no orbital, as between the atoms. Most metals' empty p shells aren't projected on, so their neighbours' counts and shares take in part of that weight.", "These states are calculated without spin–orbit coupling, which would split Bi 6p and Pt 5d."], "caution": "The crystal's structure or ground state is in some doubt; see the notes after the results.", "values": {"filled_shells": {"Nb 4d": {"electrons_per_atom": 4.1, "centre_eV": -2.88, "lower_mark_eV": -5.8, "upper_mark_eV": -0.6}, "Pt 5d": {"electrons_per_atom": 9.1, "centre_eV": -4.05, "lower_mark_eV": -5.3, "upper_mark_eV": -2.4}, "Bi 6s": {"electrons_per_atom": 1.8, "centre_eV": -11.69, "lower_mark_eV": -12.5, "upper_mark_eV": -5.9}, "Bi 6p": {"electrons_per_atom": 3.7, "centre_eV": -3.72, "lower_mark_eV": -6.3, "upper_mark_eV": -1.0}}, "states_at_the_fermi_level_per_eV_per_atom": 0.06, "mean_states_per_eV_per_atom_in_ranges_from_the_fermi_level": {"−1.5 to 0 eV": 0.4, "−0.3 to 0 eV": 0.17, "0 to 0.3 eV": 0.096, "0 to 1.5 eV": 0.5}, "shares_at_the_fermi_level_percent": {"Nb 4d": 48, "Bi 6p": 15, "Pt 5d": 15, "Bi 6s": 6, "the rest": 16}, "states_at_the_fermi_level_per_eV_per_atom_of_its_element": {"Nb 4d": 0.26, "Pt 5d": 0.027, "Bi 6s": 0.011, "Bi 6p": 0.028}}, "structure": {"cell": {"a": 7.892, "b": 13.658, "c": 7.879, "beta": 109.48}, "sites": [["Mg", "4a", 0, 0.0833, 0], ["Mg", "4a", 0.0093, 0.2527, 0.5005], ["Nb", "4a", 0.0089, 0.4178, 0.0046], ["Pt", "4a", 0.3636, 0.4164, 0.123], ["Pt", "4a", 0.3884, 0.2397, 0.6231], ["Pt", "4a", 0.3943, 0.0734, 0.1389], ["Bi", "4a", 0.2436, 0.0847, 0.7579], ["Bi", "4a", 0.2598, 0.2446, 0.2494], ["Bi", "4a", 0.2663, 0.41, 0.7497]], "relaxed_in": "r²SCAN", "starting_structure": "a calculated one from the Open Quantum Materials Database"}, "ground_state": {"method": "r²SCAN", "program": "our DFT code", "energy_above_hull_meV_per_atom": 39, "magnetic_order": "none"}, "notes_on_the_results": {"notes": ["Within 1.5 eV of the Fermi level the density of states, per eV and atom and averaged over about 0.1 eV, is highest (0.84) at +1.00 eV. Within 1.5 eV of the Fermi level it is lowest (0.060) at +0.05 eV.", "The remaining notes are on the crystal's structure and ground state.", "The ground state's bands, in r²SCAN, touch or overlap only slightly, and that functional can close a real gap."]}, "run_times": {"this_property": ["Our DFT code, r²SCAN single point with density of states (18 atoms, 180 k-points, 900-point k-mesh for the density of states): 5.5 min on 16 vCPUs (Intel Xeon)."]}}